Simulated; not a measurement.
{"material": "amorphous SiO₂/largely crystalline HfO₂ with an oxide layer of 50% Ag and 50% Sr, at 10.9×10¹⁴ cations/cm²", "family": "thinner and thicker dipole layers between amorphous silica and largely crystalline hafnia", "design": {"dopant": "Ag", "codopant": "Sr", "share": 50, "cations": 12}, "added_cations_1e14_per_cm2": {"Ag": 5.44, "Sr": 5.44}, "method": "Learned potentials made this structure. NEP89 quenched the two films, and PET-MAD relaxed them, and then, with every mass set to 25 u, melted the middle of the stack at 5000 K, held it at 3200 K for 4.5 ps, cooled it to 1400 K in 9 ps and then to 100 K, and relaxed it. r²SCAN at 500 eV (PAW, Γ point, dipole correction) then relaxed it for up to 12 steps, towards 0.12 eV/Å. Atoms tagged 0 stayed where the potentials put them, and those tagged 2 moved as one body. The undoped stacks' and crystalline oxides' values were calculated beforehand in the DFT code, with the same PAW files. A threshold shift is the vacuum step of a blank, which is the same stack with a layer of HfO₂, less this stack's. The blank's layer has as many cations as this one. What HSE06 adds to the blank is taken from a blank with eight. No cell was tested for whether bonds still join the silica to the hafnia.", "check_against_measurements": "At this dose the method failed its check. With La, Al and Y, mean shifts from the blank were 0.37 V off, where predicting no shift gives 0.29, though the three came out in the measured order. From the stack with no layer, which wasn't the check's zero, they were 0.20 V off. The measured values were interpolated or scaled from other doses, and the other elements and quantities are unchecked at this one. No measured shift was compared for Ag. Measured with Sr alone, in other stacks: the most negative of five caps of unknown dose (Kirsch et al., Applied Physics Letters, 2008), whose shifts were 0.25 to 0.6 V in size (Sivasubramani et al., VLSI Symposium 2007).", "limits": "There is no silicon channel, gate metal or fixed charge, and the layer was put at the interface by hand. The potentials have no explicit long-range electrostatics. PET-MAD's energies favour large dipoles more than r²SCAN's do, so it probably exaggerates differences between layers. The slab's free faces can set its gap. The melt's height is fixed by an assumed volume for each oxide, which the added thickness mostly repeats.", "note": "This is one small glass. Its step scatters from glass to glass by 0.6 to 1.2 V, depending on the layer, so only the mean of many is a prediction. A state's shares are as the DFT code divides it among the atoms, and another division would give other shares.", "zero_of_the_shifts": "The blank only adds HfO₂ to HfO₂, which should shift nothing, yet its vacuum step lies 0.41 ± 0.05 V from that of the stack with no layer, for an unknown cause. So the zero of these shifts is unsure by about that much, and those from the blank were mostly more negative than the measured ones.", "threshold_shift_of_all_cells_V": {"mean": -1.502, "standard_error": 0.084, "cells": 121, "mean_from_the_stack_with_no_layer": -1.075}, "r2SCAN": {"vacuum_step_hafnia_less_silica_eV": 1.239, "slab_gap_eV": 2.041, "highest_filled_state_shares": {"O": 0.95, "Si": 0.0, "Hf": 0.04, "Sr": 0.0, "Ag": 0.01}, "lowest_empty_state_shares": {"O": 0.45, "Si": 0.05, "Hf": 0.01, "Sr": 0.06, "Ag": 0.43}, "threshold_shift_V": -2.994, "largest_force_left_eV_per_angstrom": 0.184, "dopants": {"Ag": {"effective_coordination_number": 2.31, "oxygen_bond_angstrom": 2.176, "share_of_its_oxygens_on_Si": 0.73, "share_of_its_oxygens_on_Hf": 0.09}, "Sr": {"effective_coordination_number": 5.0, "oxygen_bond_angstrom": 2.49, "share_of_its_oxygens_on_Si": 0.33, "share_of_its_oxygens_on_Hf": 0.57}}, "Si_O_Si_bridges": 45, "oxygens_on_one_Si": 6, "O_O_bonds": 0}, "structure_from_the_learned_potentials": {"cell_angstrom": [10.5, 10.5, 30.0], "elements": "O Si O Si O O O O O O Si O Si O O O O Si O Si O O O Si O O Si O O O O Si Si Si O O Si O Si O O O O O O O Si Si Si O Si O Si Si O Si O O O O Si O Si Si O O O O O O Si O O Hf O O Hf Hf Hf Hf O Hf O O Hf O Hf Hf Hf Hf O Hf O O O Hf O O Hf Hf O O O O O O O O O O O Hf Hf O O O O O Hf O Hf Hf O Hf Hf O O O Hf O O O O O O O Hf O O O O O O O Sr Ag O O Ag Sr Ag Sr O O O Ag Ag O Sr Sr O O O Sr Ag", "tags": "011100111010010010100100011001100000111000110001110100000111101111111011211212222112122221111221122112222122121211212221211211122221121111121211111111111111111111111", "positions_angstrom": [[3.092, 1.121, 7.631], [0.765, 9.276, 10.578], [5.333, 5.816, 9.884], [6.791, 8.493, 11.148], [2.183, 6.984, 5.84], [3.866, 6.94, 7.881], [1.721, 2.203, 9.627], [10.159, 8.377, 9.777], [4.584, 1.856, 14.85], [9.058, 6.115, 8.549], [4.939, 1.036, 13.508], [5.565, 9.463, 7.473], [1.804, 0.98, 8.597], [0.257, 6.009, 10.607], [3.583, 2.873, 5.817], [0.832, 9.074, 6.479], [9.887, 3.274, 10.163], [8.568, 6.41, 7.039], [1.739, 10.125, 9.546], [7.041, 9.083, 8.035], [3.903, 4.361, 8.114], [1.846, 8.392, 11.402], [1.005, 6.893, 8.152], [4.42, 4.039, 6.6], [9.868, 6.897, 6.15], [5.33, 8.416, 11.903], [7.626, 0.895, 11.982], [9.535, 0.22, 5.47], [8.294, 2.97, 8.1], [0.644, 1.969, 12.128], [6.317, 1.459, 12.72], [8.001, 0.454, 6.003], [0.483, 0.132, 6.205], [3.167, 1.306, 6.026], [6.786, 10.088, 5.265], [8.024, 4.979, 6.416], [1.725, 5.574, 11.172], [7.4, 6.957, 11.214], [6.534, 5.49, 10.956], [7.524, 7.674, 7.281], [7.779, 2.079, 5.825], [0.487, 0.898, 7.652], [6.776, 8.889, 9.594], [0.711, 0.587, 14.253], [7.997, 10.326, 7.532], [5.934, 3.531, 6.807], [3.774, 6.914, 6.236], [8.324, 3.07, 9.749], [0.791, 2.824, 10.782], [3.697, 1.182, 12.51], [7.532, 3.424, 6.748], [3.272, 8.314, 13.607], [3.947, 5.738, 8.987], [5.308, 9.598, 5.876], [4.627, 8.132, 5.525], [0.841, 7.464, 6.628], [4.285, 0.281, 5.458], [7.837, 1.713, 10.561], [7.566, 9.754, 11.817], [10.45, 10.115, 11.668], [10.425, 0.705, 12.887], [4.343, 5.45, 5.772], [10.333, 6.828, 9.271], [4.911, 8.434, 13.542], [7.5, 4.375, 10.249], [2.133, 6.179, 12.599], [1.681, 3.999, 11.449], [2.766, 5.895, 10.025], [8.857, 1.131, 13.018], [1.712, 0.873, 5.394], [1.89, 7.775, 12.956], [6.112, 4.977, 12.412], [3.741, 3.136, 22.728], [6.553, 8.422, 19.265], [10.383, 1.396, 20.86], [8.941, 8.382, 24.682], [1.397, 8.433, 19.131], [10.238, 3.131, 24.311], [2.327, 8.384, 23.21], [4.99, 3.132, 24.312], [6.462, 10.132, 22.92], [6.603, 1.385, 19.326], [5.105, 8.398, 20.767], [8.99, 6.631, 22.725], [9.256, 10.104, 20.564], [8.941, 1.384, 24.682], [10.238, 6.631, 24.31], [10.239, 10.131, 24.311], [7.575, 1.382, 23.207], [1.33, 4.869, 19.463], [2.576, 8.37, 20.906], [4.016, 3.146, 20.622], [5.593, 7.375, 14.494], [8.99, 10.13, 22.725], [3.692, 8.384, 24.686], [6.578, 4.92, 19.334], [2.071, 8.375, 17.221], [3.692, 4.888, 24.687], [2.326, 4.885, 23.211], [4.006, 6.628, 20.598], [5.101, 4.896, 20.883], [0.882, 4.882, 24.733], [3.692, 1.385, 24.685], [8.942, 4.883, 24.683], [1.213, 6.634, 22.922], [2.743, 6.399, 19.013], [8.992, 3.132, 22.724], [6.135, 8.381, 24.731], [10.37, 8.387, 20.687], [6.463, 3.131, 22.922], [7.948, 3.156, 19.104], [4.989, 10.131, 24.312], [1.348, 1.398, 19.473], [5.363, 6.586, 19.053], [6.134, 1.381, 24.733], [7.936, 6.684, 18.981], [1.212, 3.132, 22.923], [1.213, 10.134, 22.922], [7.576, 4.882, 23.207], [7.865, 1.413, 21.055], [2.325, 1.383, 23.211], [9.258, 6.677, 20.54], [9.2, 4.951, 15.261], [7.575, 8.382, 23.208], [4.004, 10.156, 20.585], [2.552, 4.846, 21.086], [7.882, 10.128, 19.117], [3.741, 10.133, 22.727], [4.989, 6.631, 24.311], [6.462, 6.631, 22.92], [3.741, 6.635, 22.727], [7.852, 4.913, 21.025], [5.406, 3.181, 19.122], [0.884, 8.382, 24.735], [0.561, 7.967, 13.781], [2.562, 1.438, 21.098], [9.249, 3.133, 20.617], [5.101, 1.396, 20.842], [10.376, 4.879, 20.858], [0.884, 1.381, 24.735], [2.692, 3.13, 19.017], [6.134, 4.881, 24.733], [7.861, 8.35, 21.048], [2.701, 10.345, 19.067], [7.745, 6.739, 16.432], [3.735, 10.141, 10.974], [5.369, 10.2, 19.03], [0.164, 3.134, 18.941], [4.497, 5.184, 13.969], [2.354, 2.642, 13.93], [9.342, 6.931, 12.907], [8.399, 3.088, 16.798], [0.207, 10.208, 18.977], [6.196, 8.321, 17.269], [2.984, 4.69, 15.48], [7.768, 4.852, 13.765], [0.846, 5.08, 15.333], [6.58, 4.804, 17.215], [5.137, 10.302, 16.619], [4.678, 3.306, 16.854], [0.23, 6.574, 18.975], [6.537, 1.58, 17.276], [5.227, 9.974, 14.03], [3.968, 6.871, 16.904], [1.309, 9.627, 15.752]]}, "structure_after_r2SCAN": {"cell_angstrom": [10.5, 10.5, 30.0], "elements": "O Si O Si O O O O O O Si O Si O O O O Si O Si O O O Si O O Si O O O O Si Si Si O O Si O Si O O O O O O O Si Si Si O Si O Si Si O Si O O O O Si O Si Si O O O O O O Si O O Hf O O Hf Hf Hf Hf O Hf O O Hf O Hf Hf Hf Hf O Hf O O O Hf O O Hf Hf O O O O O O O O O O O Hf Hf O O O O O Hf O Hf Hf O Hf Hf O O O Hf O O O O O O O Hf O O O O O O O Sr Ag O O Ag Sr Ag Sr O O O Ag Ag O Sr Sr O O O Sr Ag", "tags": "011100111010010010100100011001100000111000110001110100000111101111111011211212222112122221111221122112222122121211212221211211122221121111121211111111111111111111111", "positions_angstrom": [[3.092, 1.121, 7.631], [0.803, 9.277, 10.545], [5.37, 5.81, 9.77], [6.879, 8.425, 11.11], [2.183, 6.984, 5.84], [3.866, 6.94, 7.881], [1.734, 2.238, 9.574], [10.179, 8.395, 9.746], [4.547, 1.76, 14.684], [9.058, 6.115, 8.549], [4.959, 0.882, 13.407], [5.565, 9.463, 7.473], [1.804, 0.98, 8.597], [0.27, 6.007, 10.572], [3.583, 2.873, 5.817], [0.832, 9.074, 6.479], [9.896, 3.292, 10.11], [8.568, 6.41, 7.039], [1.757, 10.128, 9.504], [7.041, 9.083, 8.035], [3.903, 4.361, 8.114], [1.929, 8.396, 11.3], [1.005, 6.893, 8.152], [4.42, 4.039, 6.6], [9.868, 6.897, 6.15], [5.424, 8.343, 11.85], [7.657, 0.821, 11.918], [9.535, 0.22, 5.47], [8.294, 2.97, 8.1], [0.644, 1.978, 12.041], [6.314, 1.354, 12.603], [8.001, 0.454, 6.003], [0.483, 0.132, 6.205], [3.167, 1.306, 6.026], [6.786, 10.088, 5.265], [8.024, 4.979, 6.416], [1.718, 5.604, 11.171], [7.436, 6.895, 11.05], [6.544, 5.483, 10.863], [7.524, 7.674, 7.281], [7.779, 2.079, 5.825], [0.487, 0.898, 7.652], [6.776, 8.917, 9.579], [0.719, 0.719, 14.198], [7.997, 10.326, 7.532], [5.934, 3.531, 6.807], [3.774, 6.914, 6.236], [8.334, 3.04, 9.741], [0.8, 2.856, 10.729], [3.722, 0.919, 12.38], [7.532, 3.424, 6.748], [3.381, 8.271, 13.51], [3.947, 5.738, 8.987], [5.308, 9.598, 5.876], [4.627, 8.132, 5.525], [0.841, 7.464, 6.628], [4.285, 0.281, 5.458], [7.884, 1.652, 10.501], [7.669, 9.679, 11.768], [10.501, 10.13, 11.619], [10.442, 0.728, 12.827], [4.343, 5.45, 5.772], [10.327, 6.837, 9.273], [5.014, 8.354, 13.48], [7.484, 4.32, 10.211], [2.046, 6.226, 12.608], [1.696, 4.021, 11.398], [2.811, 5.93, 10.064], [8.87, 1.114, 12.953], [1.712, 0.873, 5.394], [1.976, 7.853, 12.869], [6.04, 4.979, 12.285], [3.762, 3.279, 22.409], [6.589, 8.543, 19.042], [10.435, 1.519, 20.492], [8.962, 8.525, 24.363], [1.413, 8.387, 18.824], [10.259, 3.274, 23.992], [2.348, 8.526, 22.891], [5.011, 3.274, 23.993], [6.482, 10.274, 22.601], [6.658, 1.496, 19.083], [5.12, 8.517, 20.506], [9.011, 6.773, 22.406], [9.365, 10.219, 20.252], [8.962, 1.527, 24.363], [10.259, 6.774, 23.991], [10.26, 10.273, 23.992], [7.596, 1.524, 22.888], [1.37, 4.972, 19.143], [2.602, 8.583, 20.501], [4.052, 3.28, 20.339], [5.663, 7.227, 14.368], [9.011, 10.273, 22.406], [3.713, 8.527, 24.367], [6.604, 5.023, 19.069], [2.351, 8.561, 16.992], [3.712, 5.031, 24.368], [2.346, 5.027, 22.892], [4.044, 6.758, 20.315], [5.141, 5.031, 20.598], [0.903, 5.024, 24.414], [3.712, 1.528, 24.366], [8.962, 5.026, 24.364], [1.234, 6.776, 22.603], [2.759, 6.533, 18.722], [9.013, 3.275, 22.405], [6.156, 8.524, 24.412], [10.407, 8.452, 20.36], [6.484, 3.274, 22.603], [8.002, 3.284, 18.778], [5.01, 10.274, 23.993], [1.439, 1.546, 19.106], [5.407, 6.705, 18.789], [6.155, 1.524, 24.414], [7.957, 6.786, 18.67], [1.233, 3.275, 22.604], [1.234, 10.276, 22.603], [7.597, 5.024, 22.888], [7.93, 1.556, 20.741], [2.346, 1.526, 22.892], [9.267, 6.775, 20.238], [9.233, 5.016, 15.094], [7.596, 8.525, 22.888], [4.026, 10.335, 20.27], [2.589, 4.984, 20.768], [8.008, 10.245, 18.807], [3.762, 10.276, 22.408], [5.01, 6.774, 23.992], [6.483, 6.774, 22.601], [3.762, 6.777, 22.408], [7.889, 5.04, 20.708], [5.476, 3.288, 18.887], [0.904, 8.525, 24.416], [0.684, 8.289, 13.655], [2.59, 1.572, 20.773], [9.302, 3.239, 20.3], [5.15, 1.536, 20.585], [10.413, 5.0, 20.518], [0.904, 1.524, 24.416], [2.768, 3.335, 18.683], [6.155, 5.023, 24.414], [7.903, 8.461, 20.73], [3.003, 10.833, 18.562], [7.622, 6.888, 16.236], [3.967, 10.034, 10.722], [5.509, 10.296, 18.865], [0.23, 3.258, 18.584], [4.453, 5.124, 13.786], [2.435, 2.55, 13.769], [10.011, 6.674, 14.131], [8.288, 3.112, 16.493], [0.414, 10.27, 18.698], [6.112, 8.469, 17.031], [3.018, 4.548, 15.297], [7.72, 4.932, 13.605], [0.946, 4.828, 15.457], [6.507, 4.9, 16.913], [4.78, 10.377, 16.622], [4.658, 3.3, 16.687], [0.244, 6.67, 18.584], [6.477, 1.64, 17.036], [5.331, 9.871, 13.994], [4.105, 6.872, 16.68], [1.442, 9.839, 15.652]]}, "run_times": ["melt and quench of 2 cells with the learned potential PET-MAD, 64 runs (165 atoms): 2,866 to 7,043 s each on 4 vCPUs (AMD EPYC, Intel Xeon).", "r²SCAN relaxation, 124 runs (165 atoms): 115 to 1,288 s each on 16 vCPUs (AMD EPYC, Intel Xeon).", "HSE06 single point, 4 runs (165 atoms): 513 to 999 s each on 16 vCPUs (AMD EPYC, Intel Xeon)."]}